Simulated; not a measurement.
{"formula": "Mn3Se4", "space_group": "P-1", "property": "surface energy and work function", "of": {"face": "(1 0 0)", "termination": "Se, with Mn at 0.28 Å beneath it as cut"}, "method": {"name": "r²SCAN on a slab", "program": "dft"}, "notes": ["The cut breaks 15.2 Mn–Se (2.53 to 2.65 Å) bonds per nm², for the two new faces together.", "The slab is bare and stoichiometric. A learned potential (PET-OMat) chose its cut and starting positions, from which r²SCAN relaxed it.", "The remaining notes are on the crystal's structure and ground state.", "r²SCAN can give a metal moments that are too large, or that the real one lacks, and can choose the wrong order.", "r²SCAN's large moments on Mn made several metals' volumes over 5% too large in our tests."], "caution": "Some of these results are doubtful; see the notes after them.", "values": {"surface_energy_J_per_m2": null, "work_function_eV": null}, "structure": {"cell": {"a": 3.88, "b": 6.433, "c": 6.755, "alpha": 64.99, "beta": 76.11, "gamma": 84.29}, "sites": [["Mn", "1a", 0, 0, 0], ["Mn", "2i", 0.3147, 0.2932, 0.4634], ["Se", "2i", 0.1086, 0.4485, 0.7535], ["Se", "2i", 0.3885, 0.0325, 0.2634]], "relaxed_in": "r²SCAN", "starting_structure": "a calculated one from the Open Quantum Materials Database", "slab": {"atoms": 42, "thickness_A": 11.3, "surface_cell": {"a": 6.43, "b": 12.26, "gamma": 93.4}}}, "ground_state": {"method": "r²SCAN", "program": "dft", "energy_above_hull_meV_per_atom": 24, "magnetic_order": "antiferromagnetic", "kind_of_order_is_decided_in_this_method": false}, "notes_on_the_results": {"notes": ["More than 3.5 Å below the face, neighbouring atoms move 0.6 Å against each other as the slab relaxes, so it may no longer be a piece of this crystal. So its figures are unreliable, and none is given as a value.", "The remaining notes are on the crystal's structure and ground state.", "The crystal's relaxation began in space group C2/m with 7 atoms in the primitive cell, and didn't keep that symmetry.", "The magnetic order is undecided, since the lowest states are too close to rank with confidence.", "Against the structure on which the magnetic orders were first compared, the lowest one's relaxation strains the crystal by up to 9.0% and shifts atoms by up to 0.18 Å.", "The ground state's bands, in r²SCAN, touch or overlap only slightly, and that functional can close a real gap."], "on_the_method": {"known_error": "None applies, since it gives no value."}}, "run_times": {"this_property": ["The learned potential PET-OMat, first guess at the structure, which DFT may not use (14 atoms): 7 s on 4 vCPUs (AMD EPYC).", "The learned potential PET-OMat, screening and relaxations of candidate slabs, 3 runs (at most 96 atoms): from 51 s (1 face) to 3.6 min (15 faces) on 16 vCPUs (AMD EPYC), summing to 5.5 min.", "r²SCAN relaxation in a fixed cell, 3 runs (spin-polarised, cell with vacuum): from 40 s (28 atoms, 25 k-points, 7 steps) to 7.1 min (42 atoms, 18 k-points, 13 steps) on 16 vCPUs, summing to 8.9 min.", "r²SCAN single point, 6 runs (spin-polarised): from 53 s (28 atoms, 56 k-points, cell with vacuum) to 4.8 min (42 atoms, 45 k-points, cell with vacuum) on 16 vCPUs, summing to 17 min.", "Together these used 8.3 vCPU-hours.", "These runs were for 3 cuts of its faces together."]}}